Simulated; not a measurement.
{"formula": "Ag2Mo2O7", "space_group": "P2_1/c", "property": "elastic stiffness", "method": {"name": "r²SCAN, from the stresses under strains of about 1% with the atoms relaxed, at 0 K", "program": "dft", "known_error": "In our tests of r²SCAN on semiconductors and insulators without moments, the bulk modulus was typically 6% from the measured one (167 crystals), and the shear modulus 4%, mostly too high (57)."}, "notes": ["The constants are the independent ones, in Voigt's notation, with x along a and y in the plane of a and b.", "The first three moduli are a polycrystal's, as Hill's means of Reuss's and Voigt's bounds, and they give the sound speeds and the Debye temperature. The hydrostatic bulk modulus is a single crystal's, in the limit of zero pressure. The minimum conductivity is Cahill's estimate of what vibrations alone would carry in the same solid fully disordered, at high temperature, and isn't the crystal's.", "An elastically stable crystal can still have unstable vibrations.", "The remaining notes are on the crystal's structure and ground state.", "r²SCAN puts Cu's and Ag's filled d levels too high, so such a compound's gap is typically 0.8 to 1.5 eV too narrow, and can close."], "values": {"bulk_modulus_GPa": 66.4, "shear_modulus_GPa": 18.2, "young_modulus_GPa": 50.0, "poisson_ratio": 0.37, "elastically_stable": true, "elastic_constants_GPa": {"C11": 124, "C12": 59.8, "C13": 49.0, "C22": 89.7, "C23": 52.6, "C33": 77.2, "C44": 12.6, "C55": 18.0, "C66": 21.4, "C15": -3.7, "C25": -4.1, "C35": -1.6, "C46": 2.9}, "density_g_per_cm3": 5.82, "hydrostatic_bulk_modulus_GPa": 64.6, "bulk_modulus_bounds_GPa": [64.6, 68.2], "shear_modulus_bounds_GPa": [17.3, 19.1], "universal_anisotropy_index": 0.56, "bulk_over_shear_modulus": 3.65, "young_moduli_along_x_y_z_GPa": [80.2, 46.1, 44.0], "linear_compressibilities_along_x_y_z_per_TPa": [2.64, 4.75, 8.09], "longitudinal_sound_speed_km_per_s": 3.95, "transverse_sound_speed_km_per_s": 1.77, "mean_sound_speed_km_per_s": 1.99, "debye_temperature_K": 249, "minimum_lattice_thermal_conductivity_W_per_m_K": 0.74}, "structure": {"cell": {"a": 6.1, "b": 13.152, "c": 7.904, "beta": 110.77}, "sites": [["Ag", "4e", 0.0374, 0.0931, 0.4046], ["Ag", "4e", 0.4245, 0.7284, 0.9721], ["Mo", "4e", 0.021, 0.1234, 0.8993], ["Mo", "4e", 0.4728, 0.0058, 0.1996], ["O", "4e", 0.0643, 0.6237, 0.8369], ["O", "4e", 0.1513, 0.0432, 0.1544], ["O", "4e", 0.1699, 0.2373, 0.9694], ["O", "4e", 0.2545, 0.6386, 0.5684], ["O", "4e", 0.3217, 0.0448, 0.9158], ["O", "4e", 0.3908, 0.6224, 0.2265], ["O", "4e", 0.439, 0.0705, 0.6089]], "relaxed_in": "r²SCAN", "starting_structure": "a calculated one from the Materials Project"}, "ground_state": {"method": "r²SCAN", "program": "dft", "energy_above_hull_meV_per_atom": 0, "magnetic_order": "none"}, "run_times": {"this_property": ["r²SCAN relaxation in a fixed cell for the elastic constants, 5 runs (44 atoms, 40 k-points): from 4.1 min (7 steps) to 8.3 min (8 steps) on 4 vCPUs (Intel Xeon), summing to 29 min.", "r²SCAN relaxation in a fixed cell for the elastic constants (44 atoms, 40 k-points, 7 steps): 2.9 min on 16 vCPUs (Intel Xeon Platinum 8175M).", "r²SCAN relaxation in a fixed cell for the elastic constants, 3 runs (44 atoms, 40 k-points, 7 steps): 5 to 6 s each on one H100 GPU, summing to 17 s.", "Together these used 2.7 vCPU-hours and 17 s of an H100."]}}